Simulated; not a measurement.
{"formula": "MnCu4Au", "space_group": "Cmmm", "property": "plasma frequency and Fermi velocity", "method": {"name": "r²SCAN", "program": "The DFT code and BoltzTraP2 26.3.1", "known_error": "In our tests on 28 metals, its plasma frequencies missed the measured ones by 13% in the median and were mostly too high, most of all in the magnets Fe and FeSn, at 1.7 and 2.6 times the measured."}, "notes": ["BoltzTraP2 interpolated the bands from 560 irreducible k-points. The sums over the Fermi surface are at 300 K, without spin–orbit coupling. The plasma frequency is Drude's, unscreened. All electrons are taken to have one mean free path λ, which isn't calculated. Correlations that make electrons heavier are left out.", "These are the figures of the magnetic order that is given, and can change much with that order.", "The remaining notes are on the crystal's structure and ground state.", "r²SCAN can give a metal moments that are too large, or that the real one lacks, and can choose the wrong order."], "values": {"plasma_frequency_eV": 5.29, "rms_fermi_velocity_1e5_m_per_s": 6.42, "resistivity_times_mean_free_path_1e-16_ohm_m2": 12.0, "lowest_plasma_frequency_eV": 5.13, "highest_plasma_frequency_eV": 5.45, "resistivity_times_mean_free_path_along_best_axis_1e-16_ohm_m2": 11.1, "resistivity_times_mean_free_path_along_worst_axis_1e-16_ohm_m2": 12.8}, "structure": {"cell": {"a": 3.77, "b": 10.951, "c": 3.806}, "sites": [["Mn", "2a", 0, 0, 0], ["Cu", "4i", 0, 0.3253, 0], ["Cu", "4j", 0, 0.175, 0.5], ["Au", "2c", 0.5, 0, 0.5]], "relaxed_in": "r²SCAN", "starting_structure": "a calculated one from the Alexandria database"}, "ground_state": {"method": "r²SCAN", "program": "dft", "energy_above_hull_meV_per_atom": 48, "magnetic_order": "antiferromagnetic"}, "notes_on_the_results": {"notes": ["The plasma frequency is 5.45 eV along a, 5.30 along c and 5.13 along b, with a root mean square of 5.29. On their own k-mesh, these sums have 0.34 states per eV and atom at the Fermi level.", "The resistivity times λ is 11.1 × 10⁻¹⁶ Ω m² along a, 12.1 along c and 12.8 along b, with a harmonic mean of 12.0."]}, "run_times": {"this_property": ["r²SCAN single point with band energies, 6 runs (12 atoms, 640 k-points, spin-polarised): from 29 s (bands at 98 k-points) to 54 s (bands at 320 k-points) on 16 vCPUs (AMD EPYC), summing to 4.3 min.", "BoltzTraP2, band interpolation and Boltzmann transport, 3 runs (12 atoms, 12 bands): from 20 s (221 irreducible k-points) to 22 s (98 irreducible k-points) on 4 vCPUs (AMD EPYC), summing to 63 s.", "Together these used 73 vCPU-minutes."]}}